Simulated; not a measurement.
{"formula": "CdAlCl4", "space_group": "P-1", "property": "electric field gradients and quadrupole couplings", "method": {"name": "r²SCAN+rVV10", "program": "dft", "known_error": "In our tests on 74 crystals, 83 quadrupole couplings of various elements lay typically 10% from the measured ones, and within 25% four times in five, though small ones can be far off."}, "notes": ["The gradients are for atoms at rest. Vzz is the tensor's principal value of largest size. A coupling is the size of eQVzz/h, for the isotope's tabulated quadrupole moment Q (Stone, IAEA, INDC(NDS)-0833, 2021). A site's number counts its element's sites in the structure's order.", "The remaining notes are on the crystal's structure and ground state.", "The gap of a halide in r²SCAN+rVV10 is typically 25 to 35% too narrow, by our tests."], "caution": "Some of these results are doubtful; see the notes after them.", "values": {"sites": {"Cd": {"Vzz_1e21_V_per_m2": -15.8, "asymmetry": 0.05}, "Al": {"Vzz_1e21_V_per_m2": -0.94, "asymmetry": 0.01, "isotope": "27Al", "quadrupole_coupling_size_MHz": 3.32, "highest_NQR_line_MHz": 0.997}, "Cl1": {"Vzz_1e21_V_per_m2": 10.0, "asymmetry": 0.95, "Vzz_axis": "towards a neighbouring Al", "isotope": "35Cl", "quadrupole_coupling_size_MHz": 19.8, "highest_NQR_line_MHz": 11.3}, "Cl2": {"Vzz_1e21_V_per_m2": 9.94, "asymmetry": 0.97, "Vzz_axis": "towards a neighbouring Al", "isotope": "35Cl", "quadrupole_coupling_size_MHz": 19.6, "highest_NQR_line_MHz": 11.2}, "Cl3": {"Vzz_1e21_V_per_m2": 12.2, "asymmetry": 0.01, "Vzz_axis": "towards a neighbouring Al", "isotope": "35Cl", "quadrupole_coupling_size_MHz": 24.0, "highest_NQR_line_MHz": 12.0}, "Cl4": {"Vzz_1e21_V_per_m2": 10.1, "asymmetry": 0.87, "Vzz_axis": "towards a neighbouring Al", "isotope": "35Cl", "quadrupole_coupling_size_MHz": 20.0, "highest_NQR_line_MHz": 11.2}}}, "structure": {"cell": {"a": 6.383, "b": 6.413, "c": 9.267, "alpha": 76.61, "beta": 83.77, "gamma": 60.19}, "sites": [["Cd", "2i", 0.0101, 0.0444, 0.356], ["Al", "2i", 0.3345, 0.4158, 0.2578], ["Cl", "2i", 0.028, 0.7682, 0.1715], ["Cl", "2i", 0.3171, 0.1411, 0.1688], ["Cl", "2i", 0.3334, 0.3343, 0.4923], ["Cl", "2i", 0.3417, 0.5701, 0.8249]], "relaxed_in": "r²SCAN+rVV10", "starting_structure": "a calculated one from the Materials Project"}, "ground_state": {"method": "r²SCAN+rVV10", "program": "dft", "energy_above_hull_meV_per_atom": 12, "magnetic_order": "none"}, "notes_on_the_results": {"notes": ["By Löwdin's projections, Cl1's p orbital along the axis of Vzz holds 1.72 electrons, and the two across it 1.89 each on average; Cl3's p orbital along the axis of Vzz holds 1.70 electrons, and the two across it 1.90 each on average; Cl4's p orbital along the axis of Vzz holds 1.71 electrons, and the two across it 1.90 each on average. These counts move charge from anions to cations, so they compare only between sites with like neighbours, and to about 0.03 electron. In our tests such counts followed large changes of a gradient, but not always those of about 10%.", "Where the asymmetry is near 1, Vzz's sign and axis say little."]}, "run_times": {"this_property": ["r²SCAN+rVV10 single point with electric field gradients (12 atoms, 144 k-points): 11 s on 16 vCPUs (AMD EPYC).", "r²SCAN+rVV10 single point (12 atoms, 144 k-points): 17 s on 16 vCPUs (AMD EPYC).", "Together these used 7.5 vCPU-minutes."]}}